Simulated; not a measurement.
{"molecule": "HfCl4(OH2)", "what": "The cross section and rate for the ionisation of aquatetrachlorohafnium by electrons, with its polarisability, in the gas", "formula": "H2Cl4HfO", "ligands": {"OH2": "aqua"}, "about": "Each species is calculated as one molecule in vacuum, in its lowest form found. Molecules are chosen to fill series, and some have never been made.", "series": ["The ions of MCl4(OH2), in the gas", "The ions of Hf(OH2)X4, in the gas", "The ions of HfCl4L (L neutral), in the gas"], "method": {"structure": "The lowest form found of the neutral, a singlet, from starts that the learned potential OrbMol-v2 proposed. It was relaxed in ωB97X-D3(BJ), in PySCF.", "cross_section": "The binary-encounter-Bethe (BEB) model of Kim and Rudd (Phys. Rev. A 50, 3954), a formula with no fitted constant, on the binding and kinetic energies of Hartree–Fock orbitals from PySCF 2.15.1. Those are in def2-TZVP. The level with the largest share (94%) of the orbital that ωB97X-D3(BJ)'s ion lacks is moved to ωB97M-V's vertical ionisation energy, as is any that lies above that, and the others keep Hartree–Fock's energies, which are often too deep. The rates depend strongly on those levels, so they're rougher than the peak. It's the total over all the ions that a collision gives, but leaves out excitation followed by autoionisation. Orbitals of like energies are listed together. Atoms beyond Ne have that basis uncontracted, and SBKJC core potentials, after Huo and Kim (Chem. Phys. Lett. 319, 576). Ionisation from those cores is left out.", "on_G₀W₀'s_levels": "The same sum, on ωB97X-D3(BJ)'s orbitals in that basis, with their binding energies from PySCF's G₀W₀ (density-fitted, by analytic continuation), and with no level moved. Each estimates a band of the photoelectron spectrum, without spin–orbit coupling, though beyond about 20 eV a real band often breaks up into satellites. Levels that DFT puts deeper than 40 eV only keep DFT's energies, and are marked so. A level's make-up is Löwdin's, in the free atoms' orbitals.", "dipole_and_polarisability": "ωB97M-V without its VV10 term, in PySCF, with all electrons in x2c-TZVPPall and diffuse functions. The polarisability is the electronic part alone, from the dipole in small static fields."}, "checks_against_measurements": ["On 1 measured peak cross section of a transition metal's compound, BEB on Hartree–Fock's levels is off by 0.30 Å² (2.0%), but that is too few to judge. BEB on G₀W₀'s levels is off by 9.7%.", "The rates, and the cross sections away from the peak, aren't checked.", "On 23 measured first photoelectron bands of transition metals' compounds (mostly closed shells), G₀W₀ is off by a mean of 0.25 eV (2.6%) and at most 0.7 eV, which passes the limit of 5% that was set beforehand. Their deeper levels aren't checked.", "On 16 measured polarisabilities (of hydrides, halides, three metallocenes and OsO4), ωB97M-V is off by a mean of 0.31 Å³ (3.6%), which passes the limit of 6% that was set beforehand, as do its trends. It had no case like this one, so this counts as unchecked."], "vertical_ionisation_energy_eV": {"ωB97M-V": 11.28, "PBE0-D3(BJ)": 10.84, "r²SCAN-D4": 10.54, "B2GP-PLYP-D3(BJ)": 11.25, "CCSD(T)": 11.35}, "Hartree–Fock_orbitals_[binding_eV,kinetic_eV,electrons]": [[12.2, 24.1, 4, "moved to the ionisation energy"], [12.6, 23.2, 2], [12.9, 25.1, 2], [13.3, 22.8, 4], [13.6, 22.1, 4], [14.1, 25.6, 6], [14.9, 23.9, 2], [17.3, 58.3, 2], [19.5, 55.3, 2], [22.6, 49.2, 2], [29.2, 16.0, 6], [29.7, 14.6, 2], [39.6, 71.9, 2], [47.3, 43.1, 6], [84.0, 33.2, 2], [562.4, 794.3, 2]], "BEB_cross_section_Å²": {"12 eV": 0.165, "15 eV": 1.91, "20 eV": 6.33, "30 eV": 12.1, "50 eV": 16.8, "70 eV": 17.8, "100 eV": 17.3, "200 eV": 13.6, "500 eV": 7.96, "1000 eV": 4.81}, "its_peak": {"eV": 74, "Å²": 17.8}, "BEB_rate_coefficient_for_Maxwellian_electrons_m³_per_s": {"kT = 2 eV": {"value": 2.5e-16, "with_the_methods'_highest_and_lowest_ionisation_energies": [2.5e-16, 3.3e-16]}, "kT = 3 eV": {"value": 2.7e-15, "with_the_methods'_highest_and_lowest_ionisation_energies": [2.7e-15, 3.1e-15]}, "kT = 5 eV": {"value": 2.1e-14, "with_the_methods'_highest_and_lowest_ionisation_energies": [2.1e-14, 2.3e-14]}, "kT = 10 eV": {"value": 1.2e-13, "with_the_methods'_highest_and_lowest_ionisation_energies": [1.2e-13, 1.2e-13]}}, "on_G₀W₀'s_levels": {"G₀W₀_levels_[binding_eV,kinetic_eV,electrons,make-up]": [[11.5, 24.6, 4, "99% Cl 3p"], [11.9, 23.6, 2, "100% Cl 3p"], [12.1, 27.2, 2, "91% Cl 3p"], [12.4, 23.7, 4, "94% Cl 3p"], [12.7, 22.8, 4, "82% Cl 3p"], [13.1, 25.8, 6, "82% Cl 3p"], [13.8, 24.8, 2, "80% Cl 3p"], [15.3, 55.1, 2, "83% O 2p"], [17.6, 55.5, 2, "78% O 2p"], [21.2, 50.0, 2, "70% O 2p, 26% H 1s"], [24.4, 16.0, 6, "91% Cl 3s"], [24.8, 14.7, 2, "85% Cl 3s"], [34.7, 72.4, 2, "70% O 2s, 24% H 1s"], [42.9, 43.1, 6, "98% Hf 5p", "DFT's"], [75.2, 33.7, 2, "98% Hf 5s", "DFT's"], [525.7, 793.8, 2, "100% O 1s", "DFT's"]], "BEB_cross_section_Å²": {"12 eV": 0.128, "15 eV": 2.81, "20 eV": 7.75, "30 eV": 14.2, "50 eV": 19.2, "70 eV": 20.1, "100 eV": 19.3, "200 eV": 15.1, "500 eV": 8.74, "1000 eV": 5.26}, "its_peak": {"eV": 70, "Å²": 20.1}, "BEB_rate_coefficient_for_Maxwellian_electrons_m³_per_s": {"kT = 2 eV": 3.5e-16, "kT = 3 eV": 3.5e-15, "kT = 5 eV": 2.6e-14, "kT = 10 eV": 1.4e-13}, "agreement": "Its first level, at 11.47 eV, is 2% above ωB97M-V's vertical ionisation energy without its spin–orbit shift. Its peak is 13% above that on Hartree–Fock's levels, and its rate at kT = 3 eV is 30% above theirs."}, "in_ωB97M-V": {"dipole_moment_D": 4.71, "mean_polarisability_Å³": 15.3}, "atoms_in_ωB97X-D3(BJ)_Å": "Hf 0.000 0.000 0.000; Cl -0.113 1.615 -1.721; Cl -1.923 -0.922 1.020; Cl 0.644 1.409 1.737; Cl 1.833 -1.428 -0.131; O -0.923 -1.257 -1.761; H -1.730 -1.739 -1.547; H -1.050 -0.783 -2.592", "run_times": ["ωB97X-D3(BJ) relaxations of a neutral species, with its vibrations, and its single points in four functionals and with spin–orbit coupling, and its ions at that structure, its Hartree–Fock orbitals and its dipole in small fields, in PySCF (8 atoms): 1,473 s on 8 vCPUs (AMD EPYC).", "ωB97X-D3(BJ) single points of a neutral and its cation, with the neutral's Hartree–Fock orbitals and G0W0 levels, in PySCF (8 atoms): 166 s on 8 vCPUs (Intel Xeon)."]}